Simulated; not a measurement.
{"formula": "BaZnOSe", "space_group": "P6_3mc", "property": "band gap", "method": {"name": "HSE06, without phonons or spin–orbit coupling, but for the values that name the coupling", "program": "dft", "known_error": "In our tests on 150 semiconductors to which it gave 1 to 4 eV, HSE06 missed the measured gap by 0.3 eV on average, and was up to about 1 eV too narrow in ionic ones."}, "notes": ["The change that spin–orbit coupling makes to the gap is from HSE06 made self-consistent with it.", "In our tests on 16 gaps under 4 eV, HSE06 with the coupling was 0.2 eV narrower than measured on average, and it can be 1 eV narrower in an ionic crystal."], "structure": {"cell": {"a": 4.165, "c": 12.258}, "sites": [["Ba", "2b", "1/3", "2/3", 0], ["Zn", "2a", 0, 0, 0.2201], ["O", "2a", 0, 0, 0.0662], ["Se", "2b", "1/3", "2/3", 0.2908]], "relaxed_in": "r²SCAN", "starting_structure": "a calculated one, made by putting other elements into a structure from the Materials Project or the Crystallography Open Database and relaxing it with the learned potential PET-OMat"}, "values": {"band_gap_eV": 3.07, "gap_type": "direct", "valence_top_at": "Γ", "conduction_bottom_at": "Γ", "least_direct_gap_eV": 3.07, "band_gap_with_spin_orbit_eV": 2.95, "least_direct_gap_with_spin_orbit_eV": 2.95}, "ground_state": {"method": "r²SCAN", "program": "dft", "energy_above_hull_meV_per_atom": 38, "band_gap_eV": 2.52, "magnetic_order": "none"}, "run_times": {"this_property": ["HSE06 single point (8 atoms, 72 k-points): 13 s on 16 vCPUs (AMD EPYC).", "r²SCAN+SOC single point with band energies (8 atoms, 50 k-points, with a search for the band edges over many further k-points): 3 s on one H100 GPU.", "HSE06+SOC single point (8 atoms, 72 k-points): 58 s on 16 vCPUs (AMD EPYC).", "Together these used 19 vCPU-minutes and 3 s of an H100."]}}